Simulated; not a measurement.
{"title": "Selective deposition: HfCl₄ [hafnium tetrachloride] on a layer of the inhibitor triazole [1,2,4-triazole] on amorphous SiO₂ with 4.1 OH per nm²", "layer": {"each_molecule_binds_by": "triazole + OH* → C₂H₂N₃* + H₂O", "molecules_in_the_full_cell": 5, "molecules_per_nm2": 3.4, "note": "The layer is taken as given here, whether or not it would form and last at a process's temperature."}, "notation": "A star marks what is bound to the surface, and an inhibitor's group is written as its formula in square brackets.", "series": [{"series": "Selective deposition: HfCl₄ [hafnium tetrachloride] on a layer of triazole [1,2,4-triazole] on each surface", "what_changes": "the surface"}, {"series": "Selective deposition: each precursor on a layer of triazole [1,2,4-triazole] on amorphous SiO₂ with 4.1 OH per nm²", "what_changes": "the precursor"}, {"series": "Selective deposition: HfCl₄ [hafnium tetrachloride] on a layer of each inhibitor on amorphous SiO₂ with 4.1 OH per nm²", "what_changes": "the inhibitor"}], "method": {"slab": "The slab was cut from a glass that the learned potential PET-MAD-S 1.6 quenched from the melt, and that r²SCAN+rVV10 relaxed to zero stress. Its lower part is held, and the cut bonds there are capped with H or OH. That potential chose which silanols to condense, and annealed the top, and r²SCAN+rVV10 then chose among several forms. Learned potentials proposed the layer's packing. For this record DFT relaxed all but the 34 held atoms of the slab's 126 (Si₂₉C₁₀H₁₇N₁₅O₅₅), in a periodic cell of 12.05 by 12.04 Å at 91° (1.45 nm²) that is 27.5 Å high. Those atoms and that height are the full layer's.", "dft": "Plane-wave PAW DFT, with a cutoff of 540 eV (around which the plane waves fade out), the Γ point alone, Gaussian smearing of 0.01 eV and a dipole correction. Each gas is one molecule in a box, at the same cutoff. Structures were converged on r²SCAN+rVV10's own forces, to 0.05 eV/Å, or at worst 0.1, unless a doubt says otherwise, by our optimiser, in which a learned potential only chooses the next point. Each energy is then a single point with a search for lower electronic states, magnetic ones included. The values in HSE06-D3(BJ), optB88-vdW, rev-vdW-DF2 and ωB97M-V are such single points on r²SCAN+rVV10's structures, and not those methods' own minima or saddles.", "search": "The structures were proposed by the potential PET-MAD (PET-MAD-S 1.6, learned from r²SCAN without spin), with D3(BJ) added. For binding, the whole precursor was dropped on the layer from up to 32 starts, and the lowest were briefly annealed with the layer. A reaction's own start counts as bound too, unless the potential's way in to it has a hump that would hinder it. A lower start behind such a hump is noted, or listed as a reaction if it binds by over 1.8 eV. Each search's energies count from the lowest, in DFT, of a few forms of the layer alone, among them any lower one that it had itself made. These reactions were searched, unless a note says otherwise: the sort that is fastest on the clean face and up to two others, at the roomiest places that the layer leaves, and the likeliest of a few sorts of attack on the inhibitor. For each, the precursor was lowered into the layer from up to 32 starts, held with its bonds half made, and annealed. The lowest structures were climbed to saddles, or scanned along those bonds. Where the top was low, the precursor was also drawn back out by stages, to look for a higher point on its way in. DFT then converged the best path's top and its products, but didn't follow the path between them. A saddle has a negative curvature in DFT along the reacting bonds, and may have soft unstable motions besides. Where none was reached, the top is a structure that springs held, without the springs' energy, which can lie above or below the true saddle. Where the way in has a top too, the values are for the one whose free energy at 500 K is estimated to be higher, and each rate takes whichever is higher by its own method and temperature. A second learned potential also annealed some of the best structures, and its structure is used where DFT found that clearly lower. A lower pose or path, or another reaction altogether, may exist.", "states": "All of these are r²SCAN+rVV10's, unless a key names another method. An atom's number is its place in the cell, and a bonded neighbour is any atom within about 1.3 times the sum of the covalent radii, which at a saddle can be a mere contact. Energies count from the surface before the step, with any arriving gas far away. A slab's gap and edges are those of the whole thin slab at its k-points, surface states and underside included, so they aren't the material's own. The dipole is the whole cell's, and is positive where its positive end is on top. The room above a site is the mean distance to the inhibitors' nearest heavy atom from points 1.5, 3 and 4.5 Å above it, each counted up to 6 Å. Positions are those of the precursor and the atoms that hold it, with the vacuum along +z.", "rates": "Rates are by transition-state theory, from each named method's energies on r²SCAN+rVV10's structures, with a value for each temperature. The spread is the range of the methods' logarithms. rev-vdW-DF2 and optB88-vdW are close kin, so their agreement shows little. Gases are ideal, with their translation, rigid rotation, symmetry number and spin. Calculated vibrations are r²SCAN+rVV10's harmonic ones, of the whole molecule and of the surface's light atoms that it engages. A small imaginary one counts as real, and any under 50 cm⁻¹ is raised to that. Vibrations from the clean face are r²SCAN+rVV10's harmonic ones for the same sort of state without the inhibitor, so they leave out any entropy that crowding takes. Estimated vibrations come from a rule of ours, which turns a gas's rigid motions into soft vibrations and is fitted to calculated ones, so their prefactors are only typical ones. On 919 calculated states, most of them outside that fit, it misses the free energy's thermal part by 12% on average (about 13-fold in a rate at 280 °C), and by far more with bulky ligands, so it's shifted to match a like calculated state where there is one. Every site is taken to cover 0.2 nm², to match the calculated one, to ignore its neighbours and to trap each molecule that strikes it while it's empty. Desorption follows from that by detailed balance. “At once” marks a constant over kT/h, about 10¹³ s⁻¹, where this theory fails and no spread is given. A reaction's rate is how fast an unreacted site is converted for good, if that were its only reaction. A product can fall back until its by-product leaves, or until a further step uses it up, which is assumed to take a second. Only the time that a site spends unreacted is counted, so a rate can exceed that step's. The rate includes the wait for a molecule, so it can't exceed the collisions, and methods that all reach that limit may still differ on the barrier. Tunnelling, other conformers and a weakly bound molecule's free gliding are left out, so the spread isn't the whole error. These are single steps on an ideal face, and not rates of growth."}, "known_errors": ["This method's transition states missed our check against measurements: r²SCAN+rVV10 put 18 of 19, mostly of small molecules on silicon and metals, lower against the gas than experiments do, and was off by 0.38 eV on average (76% of their mean size, or 3.7 decades in a rate at 250 °C), and rev-vdW-DF2 by 0.30 eV (59%). A second check judged r²SCAN+rVV10's mean errors by pass marks that we fixed beforehand. Its measurements are mostly of small molecules, and its desorptions mostly of weakly bound ones, near 200 K. The 55 free-energy barriers to desorption from metals were 22% off, mostly too high, which passes, but is no better than guessing one value for all (rev-vdW-DF2 was 30% off, mostly too low, and misses). Without Au and Ag r²SCAN+rVV10's error is 32%, which would miss. The 31 on bare oxides and graphite were 18% off, which passes (rev-vdW-DF2 was 29% off, and misses). The 20 prefactors of desorption were 1.5 decades off, mostly too high, which only just passes, but is no better than guessing one value for all. The 16 free-energy barriers to a first reaction on metals were 26% off, mostly too low, which misses (rev-vdW-DF2 was 26% off, mostly too low, and misses). The 14 free-energy barriers to a layer's decomposition on metals were 51% off, mostly too high, which misses, and is no better than guessing one value for all (rev-vdW-DF2 was 50% off, and misses). The worst was four times too high, in a perfect layer that left its fragments no free site, and 3 more layers gave no value. The 10 chances that a precursor reacts at a collision were 4.2 decades off, too high in 8, which misses, and is no better than guessing one value for all (rev-vdW-DF2 was 4.0 decades off, too high in 8, and misses). About half of those references are our estimates from the dose that saturates a face, whereas the calculation is for its best site. The 12 chances that H₂ or CH₄ reacts at a collision with a metal were 1.6 decades off, too high in 12, which passes (rev-vdW-DF2 was 1.0 decades off, too high in 10, and passes). The 43 full layers' densities were 27% off, which misses. On metals the outcome was right for 42 of 43 molecules that react on heating, and 18 of 27 that leave whole, which misses. Another 5 of its slowest cases hadn't ended. No rate was checked for a precursor of Mo, Ru or Hf, on a native oxide, or for any precursor on a layer.", "The layer is one packing in a small periodic cell, on an ideal slab, and a missing molecule repeats in every cell. A real layer has a range of gaps, and boundaries and dirt, and can spread aside to make room. A co-reactant can also change it, as by hydrolysing a silane's remaining ligands. So these numbers don't say whether a real film grows. No barrier in a layer has been checked against a measurement.", "Forty cases on layers were searched again, from another seed and with twice the effort. In r²SCAN+rVV10, 76 bound states moved by 0.06 eV on average (5% of the binding), and three were lower by 0.2 to 0.9 eV. 126 reactions' tops moved by 0.15 eV (13% of their mean distance from the gas's level): 12 were lower by 0.2 to 1.3 eV, and 14 higher by 0.2 to 1.0. So the fastest rate at 250 °C moved over a hundredfold on 17 of 75 faces. Both searches share their potentials and their rules for sites, and can miss the same path.", "Outside the rates, energies are electronic ones, extrapolated to no smearing, with no zero-point, thermal or entropy terms and no spin–orbit coupling. They hold for this slab and coverage, and the slab's size wasn't varied for this case.", "These are calculated steps on ideal slabs, and no forecast of whether or where a film grows, even where the methods agree. A rule that we built on such steps called 22 of 50 published cases of selective deposition rightly (44%), where always saying “no selectivity” gets 25.", "The SiO₂ slab isn't in its lowest form. The values here count from the slab as it was prepared, unless they say otherwise."], "doubts": ["This is one patch of 1.5 nm² of one glass, whose sites differ from each other and from other patches'. It has strained small rings, and hollows about 5 Å deep."], "on_the_full_layer": {"the_layer_alone": {"room_above_the_roomiest_site_Å": 3.5, "gap_eV": {"r²SCAN+rVV10": 4.94, "HSE06-D3(BJ)": 5.72}, "band_edges_from_the_vacuum_eV": {"r²SCAN+rVV10": {"highest_filled": -7.38, "lowest_empty": -2.45}, "HSE06-D3(BJ)": {"highest_filled": -7.94, "lowest_empty": -2.21}}, "dipole_e_Å": -0.99}, "binding": {"value": {"quantity": "adsorption energy of the whole precursor, which is negative where it binds", "eV": {"r²SCAN+rVV10": -1.59, "HSE06-D3(BJ)": -1.56, "optB88-vdW": -1.55, "rev-vdW-DF2": -1.34, "ωB97M-V": -1.74}, "agreement": "The slab's 5 methods with dispersion agree on the sign, and span 0.40 eV, or 25% of r²SCAN+rVV10's value."}, "held_by": "bonding of its Hf to an inhibitor's N", "shortest_distances_Å": {"its Hf to an inhibitor's N": 2.4}, "height_of_its_Hf_above_the_undisturbed_layer's_highest_heavy_atom_Å": 0.6, "bader_charge_of_the_bound_molecule_e": -0.09}, "reactions": [{"sort": "exchange of its Cl with the face's O–H", "equation": "O–H* + HfCl₄ → O–HfCl₃* + HCl"}, {"sort": "an attack at the N that anchors the inhibitor, with a ligand going to the face's Si", "equation": "[C₂H₂N₃]* + HfCl₄ → Cl* + [C₂H₂N₃]HfCl₃", "outcome": "DFT converged a saddle, which in the learned potential leads from the whole precursor to the products. On the way in between the inhibitors, the potential found no hump that lay above both its own top of the reaction and a level 1.1 eV under the gas.", "doubts": ["Some of these results are doubtful; see the notes after them."], "values": [{"quantity": "energy of the saddle, from the layer and the gas apart", "eV": {"r²SCAN+rVV10": 0.31, "HSE06-D3(BJ)": 0.24, "optB88-vdW": 0.13, "rev-vdW-DF2": 0.42, "ωB97M-V": 0.18}, "agreement": "The slab's 5 methods with dispersion agree on the sign, and span 0.29 eV, or 94% of r²SCAN+rVV10's value."}, {"quantity": "barrier, from the bound precursor to the saddle", "eV": {"r²SCAN+rVV10": 1.9, "HSE06-D3(BJ)": 1.8, "optB88-vdW": 1.68, "rev-vdW-DF2": 1.76, "ωB97M-V": 1.92}, "agreement": "The slab's 5 methods with dispersion span 0.24 eV, or 13% of r²SCAN+rVV10's value."}, {"quantity": "reaction energy with all the products on the surface, from the layer and the gas apart", "eV": {"r²SCAN+rVV10": -0.63, "HSE06-D3(BJ)": -0.79, "optB88-vdW": -0.76, "rev-vdW-DF2": -0.56, "ωB97M-V": -0.71}, "agreement": "The slab's 5 methods with dispersion agree on the sign, and span 0.23 eV, or 37% of r²SCAN+rVV10's value."}, {"quantity": "reaction energy with its last product in the gas, from the layer and the gas apart", "eV": {"r²SCAN+rVV10": 0.23, "HSE06-D3(BJ)": 0.21, "optB88-vdW": 0.34, "rev-vdW-DF2": 0.23, "ωB97M-V": 0.25}, "agreement": "The slab's 5 methods with dispersion agree on the sign, and span 0.13 eV, or 57% of r²SCAN+rVV10's value."}], "states": [{"state": "the reaction's top", "energy_eV": 0.31, "lengths_Å": {"Hf127–N110": 2.45, "Cl128–Si74": 2.13, "Hf127–Cl128": 2.76, "N110–Si74": 2.5}, "height_of_its_Hf_above_the_undisturbed_layer's_highest_heavy_atom_Å": -1.1, "bonded_neighbours_Å": {"Si74": "O63 1.63, O77 1.64, O78 1.64, Cl128 2.13", "N110": "C106 1.34, N109 1.38, Hf127 2.45", "Hf127": "N109 2.18, N110 2.45, Cl131 2.30, Cl129 2.32, Cl130 2.34, Cl128 2.76", "Cl128": "Si74 2.13, Hf127 2.76"}, "bader_charges_e": {"Si74": 3.27, "N110": -0.91, "Hf127": 2.46, "Cl128": -0.75}, "gap_eV": {"r²SCAN+rVV10": 4.35, "HSE06-D3(BJ)": 5.23}, "dipole_e_Å": -1.09}, {"state": "the products on the surface", "energy_eV": -0.63, "lengths_Å": {"Hf127–N110": 2.14, "Cl128–Si74": 2.02, "Hf127–Cl128": 4.29, "N110–Si74": 4.19}, "height_of_its_Hf_above_the_undisturbed_layer's_highest_heavy_atom_Å": 0.5, "bonded_neighbours_Å": {"Si74": "O78 1.61, O77 1.62, O63 1.63, Cl128 2.02", "N110": "C106 1.33, N109 1.39, Hf127 2.14", "Hf127": "N109 2.14, N110 2.14, Cl131 2.31, Cl130 2.31, Cl129 2.33", "Cl128": "Si74 2.02"}, "bader_charges_e": {"Si74": 3.3, "N110": -0.93, "Hf127": 2.46, "Cl128": -0.78}, "gap_eV": {"r²SCAN+rVV10": 4.49, "HSE06-D3(BJ)": 5.42}, "dipole_e_Å": -0.95}, {"state": "the surface without what leaves", "energy_eV": 0.23, "lengths_Å": {"Cl128–Si74": 2.02}, "bonded_neighbours_Å": {"Si74": "O78 1.61, O77 1.62, O63 1.63, Cl128 2.02", "Cl128": "Si74 2.02"}, "bader_charges_e": {"Si74": 3.3, "Cl128": -0.77}, "gap_eV": {"r²SCAN+rVV10": 4.92, "HSE06-D3(BJ)": 5.87}, "dipole_e_Å": -0.8}], "positions_Å": {"the reaction's top": "O63 7.07 2.85 13.41; Si74 7.24 2.07 14.84; O77 6.07 0.94 14.89; O78 8.63 1.20 14.78; C106 4.68 4.22 14.05; N109 4.91 4.33 16.19; N110 5.28 3.61 15.08; Hf127 4.53 2.36 17.05; Cl128 7.28 2.58 16.90; Cl129 2.55 2.08 15.87; Cl130 4.86 0.23 17.94; Cl131 3.90 3.39 19.01"}, "notes_on_the_results": {"doubts": ["Its saddle is so flat that the precursor's and the reacting atoms' vibrations show no unstable mode, so it may be only a shoulder."]}}], "rates": {"celsius": [150, 250, 350], "gas_pressure_Pa": 10, "log10_collisions_with_a_site_per_second": [4.2, 4.1, 4.1], "the_whole_molecule": {"vibrations": "estimated", "entropy_of_adsorption_J_per_mol_K_at_250_C_and_1_bar": -193, "desorption": {"log10_prefactor_per_second_at_250_C": 18.0, "arrhenius_activation_energy_eV_at_250_C": {"r²SCAN+rVV10": 1.59, "rev-vdW-DF2": 1.35, "optB88-vdW": 1.55, "HSE06-D3(BJ)": 1.56, "ωB97M-V": 1.75}, "log10_rate_constant_per_second": {"r²SCAN+rVV10": [-1.0, 2.6, 5.1], "rev-vdW-DF2": [1.9, 5.0, 7.1], "optB88-vdW": [-0.5, 3.0, 5.4], "HSE06-D3(BJ)": [-0.6, 2.9, 5.3], "ωB97M-V": [-2.9, 1.1, 3.8], "spread": [4.8, 3.9, 3.3]}}, "log10_share_of_sites_taken_if_it_did_not_react": {"r²SCAN+rVV10": [0.0, 0.0, -1.1], "rev-vdW-DF2": [0.0, -0.9, -3.0], "optB88-vdW": [0.0, 0.0, -1.4], "HSE06-D3(BJ)": [0.0, 0.0, -1.3], "ωB97M-V": [0.0, 0.0, -0.2], "spread": [0.0, 0.9, 2.8]}}, "reactions": [{"equation": "O–H* + HfCl₄ → O–HfCl₃* + HCl"}, {"equation": "[C₂H₂N₃]* + HfCl₄ → Cl* + [C₂H₂N₃]HfCl₃, where the inhibitor's group is in square brackets", "vibrations": "estimated", "over_its_transition_state_from_the_bound_molecule": {"log10_prefactor_per_second_at_250_C": 13.1, "arrhenius_activation_energy_eV_at_250_C": {"r²SCAN+rVV10": 1.95, "rev-vdW-DF2": 1.81, "optB88-vdW": 1.73, "HSE06-D3(BJ)": 1.84, "ωB97M-V": 1.97}, "log10_rate_constant_per_second": {"r²SCAN+rVV10": [-10.1, -5.6, -2.6], "rev-vdW-DF2": [-8.4, -4.3, -1.5], "optB88-vdW": [-7.4, -3.5, -0.8], "HSE06-D3(BJ)": [-8.8, -4.6, -1.8], "ωB97M-V": [-10.3, -5.9, -2.8], "spread": [2.9, 2.4, 2.0]}}, "log10_reverse_rate_constant_per_second": {"r²SCAN+rVV10": [1.4, 3.6, 5.1], "rev-vdW-DF2": [1.0, 3.3, 4.9], "optB88-vdW": [2.0, 4.1, 5.5], "HSE06-D3(BJ)": [0.4, 2.8, 4.5], "ωB97M-V": [2.0, 4.1, 5.5], "spread": [1.6, 1.3, 1.0]}, "desorption_of_its_by_product": {"log10_prefactor_per_second_at_250_C": 19.2, "arrhenius_activation_energy_eV_at_250_C": {"r²SCAN+rVV10": 0.87, "rev-vdW-DF2": 0.8, "optB88-vdW": 1.1, "HSE06-D3(BJ)": 1.0, "ωB97M-V": 0.97}, "log10_rate_constant_per_second": {"r²SCAN+rVV10": [8.9, 10.8, 12.2], "rev-vdW-DF2": [9.7, 11.5, 12.7], "optB88-vdW": [6.0, 8.5, 10.2], "HSE06-D3(BJ)": [7.2, 9.5, 11.1], "ωB97M-V": [7.6, 9.8, 11.3], "spread": [3.7, 3.0, 2.5]}}, "log10_chance_that_a_colliding_molecule_reacts_before_it_leaves": {"r²SCAN+rVV10": [-9.1, -8.3, -7.7], "rev-vdW-DF2": [-10.3, -9.3, -8.6], "optB88-vdW": [-6.9, -6.5, -6.3], "HSE06-D3(BJ)": [-8.2, -7.6, -7.1], "ωB97M-V": [-7.5, -7.0, -6.6], "spread": [3.4, 2.8, 2.3]}, "log10_rate_per_site_per_second_if_it_were_the_only_reaction": {"r²SCAN+rVV10": [-10.1, -5.7, -3.7], "rev-vdW-DF2": [-8.4, -5.2, -4.5], "optB88-vdW": [-7.4, -3.5, -2.2], "HSE06-D3(BJ)": [-8.8, -4.6, -3.1], "ωB97M-V": [-10.3, -5.9, -3.0], "spread": [2.9, 2.4, 2.3]}}]}}, "on_the_layer_with_one_molecule_missing": {"the_layer_alone": {"room_above_the_roomiest_site_Å": 3.7, "gap_eV": {"r²SCAN+rVV10": 4.97, "HSE06-D3(BJ)": 5.82}, "band_edges_from_the_vacuum_eV": {"r²SCAN+rVV10": {"highest_filled": -7.25, "lowest_empty": -2.28}, "HSE06-D3(BJ)": {"highest_filled": -7.86, "lowest_empty": -2.05}}, "dipole_e_Å": -0.84}, "binding": {"value": {"quantity": "adsorption energy of the whole precursor, which is negative where it binds", "eV": {"r²SCAN+rVV10": -1.69, "HSE06-D3(BJ)": -1.71, "optB88-vdW": -1.65, "rev-vdW-DF2": -1.46, "ωB97M-V": -1.81}, "agreement": "The slab's 5 methods with dispersion agree on the sign, and span 0.35 eV, or 21% of r²SCAN+rVV10's value."}, "held_by": "bonding of its Hf to an inhibitor's N", "shortest_distances_Å": {"its Hf to an inhibitor's N": 2.4}, "height_of_its_Hf_above_the_undisturbed_layer's_highest_heavy_atom_Å": 0.5, "bader_charge_of_the_bound_molecule_e": -0.11}, "reactions": [{"sort": "exchange of its Cl with the face's O–H", "equation": "O–H* + HfCl₄ → O–HfCl₃* + HCl", "outcome": "DFT converged a saddle, which in the learned potential leads from the whole precursor to the products. On the way in between the inhibitors, the potential found no hump that lay above both its own top of the reaction and a level 1.1 eV under the gas.", "values": [{"quantity": "energy of the saddle, from the layer and the gas apart", "eV": {"r²SCAN+rVV10": -0.96, "HSE06-D3(BJ)": -1.0, "optB88-vdW": -0.92, "rev-vdW-DF2": -0.71, "ωB97M-V": -1.03}, "agreement": "The slab's 5 methods with dispersion agree on the sign, and span 0.32 eV, or 33% of r²SCAN+rVV10's value."}, {"quantity": "barrier, from the bound precursor to the saddle", "eV": {"r²SCAN+rVV10": 0.72, "HSE06-D3(BJ)": 0.71, "optB88-vdW": 0.73, "rev-vdW-DF2": 0.75, "ωB97M-V": 0.78}, "agreement": "The slab's 5 methods with dispersion span 0.07 eV, or 10% of r²SCAN+rVV10's value."}, {"quantity": "that top less the same reaction's on the clean face, each from its own reactants apart, in its own cell and at its own best site, which needn't be the same one", "eV": {"r²SCAN+rVV10": -0.23, "HSE06-D3(BJ)": -0.26, "optB88-vdW": -0.23, "rev-vdW-DF2": -0.24, "ωB97M-V": -0.32}, "agreement": "The slab's 5 methods with dispersion agree on the sign, and span 0.09 eV, or 39% of r²SCAN+rVV10's value."}, {"quantity": "reaction energy with all the products on the surface, from the layer and the gas apart", "eV": {"r²SCAN+rVV10": -1.52, "HSE06-D3(BJ)": -1.59, "optB88-vdW": -1.57, "rev-vdW-DF2": -1.28, "ωB97M-V": -1.67}, "agreement": "The slab's 5 methods with dispersion agree on the sign, and span 0.39 eV, or 26% of r²SCAN+rVV10's value."}, {"quantity": "reaction energy with its last product in the gas, from the layer and the gas apart", "eV": {"r²SCAN+rVV10": -1.07, "HSE06-D3(BJ)": -1.12, "optB88-vdW": -1.05, "rev-vdW-DF2": -0.88, "ωB97M-V": -1.25}, "agreement": "The slab's 5 methods with dispersion agree on the sign, and span 0.37 eV, or 35% of r²SCAN+rVV10's value."}], "states": [{"state": "the reaction's top", "energy_eV": -0.96, "lengths_Å": {"H91–Cl123": 1.76, "Hf122–O90": 2.35, "O90–H91": 1.04, "Hf122–Cl123": 3.36}, "height_of_its_Hf_above_the_undisturbed_layer's_highest_heavy_atom_Å": -0.3, "bonded_neighbours_Å": {"O90": "H91 1.04, Si72 1.63, Hf122 2.35", "H91": "O90 1.04", "Hf122": "N109 2.26, N116 2.32, O90 2.35, Cl124 2.36, Cl126 2.37, Cl125 2.42", "Cl123": "none"}, "bader_charges_e": {"O90": -1.51, "H91": 0.61, "Hf122": 2.54, "Cl123": -0.73}, "gap_eV": {"r²SCAN+rVV10": 3.89, "HSE06-D3(BJ)": 4.86}, "dipole_e_Å": -1.36}, {"state": "the products on the surface", "energy_eV": -1.52, "lengths_Å": {"H91–Cl123": 1.32, "Hf122–O90": 2.02, "O90–H91": 2.84, "Hf122–Cl123": 4.63}, "height_of_its_Hf_above_the_undisturbed_layer's_highest_heavy_atom_Å": -0.6, "bonded_neighbours_Å": {"O90": "Si72 1.59, Hf122 2.02", "H91": "Cl123 1.32", "Hf122": "O90 2.02, N116 2.27, N109 2.29, Cl124 2.37, Cl125 2.40, Cl126 2.49", "Cl123": "H91 1.32"}, "bader_charges_e": {"O90": -1.53, "H91": 0.36, "Hf122": 2.6, "Cl123": -0.39}, "gap_eV": {"r²SCAN+rVV10": 4.23, "HSE06-D3(BJ)": 5.22}, "dipole_e_Å": -1.14}, {"state": "the surface without what leaves", "energy_eV": -1.07, "lengths_Å": {"Hf122–O90": 2.03}, "height_of_its_Hf_above_the_undisturbed_layer's_highest_heavy_atom_Å": -0.6, "bonded_neighbours_Å": {"O90": "Si72 1.59, Hf122 2.03", "Hf122": "O90 2.03, N116 2.26, N109 2.29, Cl124 2.37, Cl125 2.42, Cl126 2.44"}, "bader_charges_e": {"O90": -1.53, "Hf122": 2.6}, "gap_eV": {"r²SCAN+rVV10": 4.14, "HSE06-D3(BJ)": 5.14}, "dipole_e_Å": -1.29}], "positions_Å": {"the reaction's top": "Si72 8.51 5.76 14.58; O90 7.34 6.24 15.62; H91 6.35 6.31 15.30; N109 6.74 4.45 17.62; N116 7.36 8.70 16.81; Hf122 6.93 6.68 17.89; Cl123 4.60 6.44 15.48; Cl124 7.12 6.10 20.17; Cl125 9.35 6.69 17.95; Cl126 5.00 7.89 18.55"}}, {"sort": "an attack at the N that anchors the inhibitor, with a ligand going to the face's Si", "equation": "[C₂H₂N₃]* + HfCl₄ → Cl* + [C₂H₂N₃]HfCl₃", "outcome": "DFT converged a saddle, which in the learned potential leads from the whole precursor to the products. On the way in between the inhibitors, the potential found no hump that lay above both its own top of the reaction and a level 1.1 eV under the gas.", "values": [{"quantity": "energy of the saddle, from the layer and the gas apart", "eV": {"r²SCAN+rVV10": -0.05, "HSE06-D3(BJ)": -0.13, "optB88-vdW": -0.22, "rev-vdW-DF2": 0.05, "ωB97M-V": -0.17}, "agreement": "The slab's 5 methods with dispersion disagree on the sign, and span 0.27 eV, about a value near zero."}, {"quantity": "barrier, from the bound precursor to the saddle", "eV": {"r²SCAN+rVV10": 1.64, "HSE06-D3(BJ)": 1.58, "optB88-vdW": 1.44, "rev-vdW-DF2": 1.51, "ωB97M-V": 1.64}, "agreement": "The slab's 5 methods with dispersion span 0.20 eV, or 12% of r²SCAN+rVV10's value."}, {"quantity": "reaction energy with all the products on the surface, from the layer and the gas apart", "eV": {"r²SCAN+rVV10": -1.3, "HSE06-D3(BJ)": -1.4, "optB88-vdW": -1.32, "rev-vdW-DF2": -1.11, "ωB97M-V": -1.4}, "agreement": "The slab's 5 methods with dispersion agree on the sign, and span 0.29 eV, or 22% of r²SCAN+rVV10's value."}, {"quantity": "reaction energy with its last product in the gas, from the layer and the gas apart", "eV": {"r²SCAN+rVV10": 0.23, "HSE06-D3(BJ)": 0.19, "optB88-vdW": 0.31, "rev-vdW-DF2": 0.22, "ωB97M-V": 0.28}, "agreement": "The slab's 5 methods with dispersion agree on the sign, and span 0.12 eV, or 52% of r²SCAN+rVV10's value."}], "states": [{"state": "the reaction's top", "energy_eV": -0.05, "lengths_Å": {"Hf122–N112": 2.4, "Cl123–Si74": 2.13, "Hf122–Cl123": 2.73, "N112–Si74": 2.65}, "height_of_its_Hf_above_the_undisturbed_layer's_highest_heavy_atom_Å": -1.2, "bonded_neighbours_Å": {"Si74": "O78 1.62, O63 1.64, O77 1.70, O92 2.27, Cl123 2.13", "N112": "C108 1.34, N111 1.37, Hf122 2.40", "Hf122": "N111 2.17, N112 2.40, Cl126 2.32, Cl125 2.32, Cl124 2.39, Cl123 2.73, O77 2.57", "Cl123": "Si74 2.13, Hf122 2.73"}, "bader_charges_e": {"Si74": 3.27, "N112": -0.9, "Hf122": 2.48, "Cl123": -0.74}, "gap_eV": {"r²SCAN+rVV10": 4.71, "HSE06-D3(BJ)": 5.6}, "dipole_e_Å": -1.07}, {"state": "the products on the surface", "energy_eV": -1.3, "lengths_Å": {"Hf122–N112": 2.19, "Cl123–Si74": 2.0, "Hf122–Cl123": 4.17, "N112–Si74": 4.82}, "height_of_its_Hf_above_the_undisturbed_layer's_highest_heavy_atom_Å": 0.1, "bonded_neighbours_Å": {"Si74": "O78 1.62, O77 1.62, O63 1.64, Cl123 2.00", "N112": "C108 1.33, N111 1.38, Hf122 2.19", "Hf122": "N112 2.19, N111 2.20, N95 2.39, Cl124 2.34, Cl125 2.35, Cl126 2.35", "Cl123": "Si74 2.00"}, "bader_charges_e": {"Si74": 3.29, "N112": -0.9, "Hf122": 2.52, "Cl123": -0.77}, "gap_eV": {"r²SCAN+rVV10": 4.65, "HSE06-D3(BJ)": 5.63}, "dipole_e_Å": -1.07}, {"state": "the surface without what leaves", "energy_eV": 0.23, "lengths_Å": {"Cl123–Si74": 2.01}, "bonded_neighbours_Å": {"Si74": "O78 1.62, O77 1.62, O63 1.64, Cl123 2.01", "Cl123": "Si74 2.01"}, "bader_charges_e": {"Si74": 3.29, "Cl123": -0.77}, "gap_eV": {"r²SCAN+rVV10": 5.41, "HSE06-D3(BJ)": 6.25}, "dipole_e_Å": -0.73}]}], "rates": {"celsius": [150, 250, 350], "gas_pressure_Pa": 10, "log10_collisions_with_a_site_per_second": [4.2, 4.1, 4.1], "the_whole_molecule": {"vibrations": "estimated", "entropy_of_adsorption_J_per_mol_K_at_250_C_and_1_bar": -205, "desorption": {"log10_prefactor_per_second_at_250_C": 18.6, "arrhenius_activation_energy_eV_at_250_C": {"r²SCAN+rVV10": 1.67, "rev-vdW-DF2": 1.44, "optB88-vdW": 1.63, "HSE06-D3(BJ)": 1.69, "ωB97M-V": 1.79}, "log10_rate_constant_per_second": {"r²SCAN+rVV10": [-1.2, 2.6, 5.1], "rev-vdW-DF2": [1.4, 4.7, 7.0], "optB88-vdW": [-0.8, 2.9, 5.4], "HSE06-D3(BJ)": [-1.5, 2.4, 5.0], "ωB97M-V": [-2.7, 1.4, 4.2], "spread": [4.1, 3.3, 2.8]}}, "log10_share_of_sites_taken_if_it_did_not_react": {"r²SCAN+rVV10": [0.0, 0.0, -1.1], "rev-vdW-DF2": [0.0, -0.7, -2.9], "optB88-vdW": [0.0, 0.0, -1.4], "HSE06-D3(BJ)": [0.0, 0.0, -0.9], "ωB97M-V": [0.0, 0.0, -0.3], "spread": [0.0, 0.7, 2.6]}}, "reactions": [{"equation": "O–H* + HfCl₄ → O–HfCl₃* + HCl", "vibrations": "calculated and from the clean face and estimated", "over_its_transition_state_from_the_bound_molecule": {"log10_prefactor_per_second_at_250_C": 13.1, "arrhenius_activation_energy_eV_at_250_C": {"r²SCAN+rVV10": 0.77, "rev-vdW-DF2": 0.8, "optB88-vdW": 0.78, "HSE06-D3(BJ)": 0.76, "ωB97M-V": 0.82}, "log10_rate_constant_per_second": {"r²SCAN+rVV10": [4.0, 5.7, 6.9], "rev-vdW-DF2": [3.6, 5.4, 6.7], "optB88-vdW": [3.8, 5.6, 6.8], "HSE06-D3(BJ)": [4.1, 5.8, 7.0], "ωB97M-V": [3.3, 5.2, 6.5], "spread": [0.8, 0.6, 0.5]}}, "log10_reverse_rate_constant_per_second": {"r²SCAN+rVV10": [5.0, 6.3, 7.2], "rev-vdW-DF2": [4.7, 6.1, 7.0], "optB88-vdW": [3.9, 5.4, 6.5], "HSE06-D3(BJ)": [4.5, 5.9, 6.9], "ωB97M-V": [3.9, 5.5, 6.5], "spread": [1.1, 0.9, 0.7]}, "desorption_of_its_by_product": {"log10_prefactor_per_second_at_250_C": 15.6, "arrhenius_activation_energy_eV_at_250_C": {"r²SCAN+rVV10": 0.37, "rev-vdW-DF2": 0.32, "optB88-vdW": 0.44, "HSE06-D3(BJ)": 0.39, "ωB97M-V": 0.34}, "log10_rate_constant_per_second": {"r²SCAN+rVV10": [11.2, 12.1, 12.6], "rev-vdW-DF2": [11.7, 12.5, 13.0], "optB88-vdW": [10.4, 11.4, 12.1], "HSE06-D3(BJ)": [11.0, 11.9, 12.5], "ωB97M-V": [11.5, 12.3, 12.8], "spread": [1.3, 1.1, 0.9]}}, "log10_chance_that_a_colliding_molecule_reacts_before_it_leaves": {"r²SCAN+rVV10": [0.0, 0.0, 0.0], "rev-vdW-DF2": [0.0, -0.1, -0.5], "optB88-vdW": [0.0, 0.0, 0.0], "HSE06-D3(BJ)": [0.0, 0.0, 0.0], "ωB97M-V": [0.0, 0.0, 0.0], "spread": [0.0, 0.1, 0.5]}, "log10_rate_per_site_per_second_if_it_were_the_only_reaction": {"r²SCAN+rVV10": [3.7, 4.1, 4.1], "rev-vdW-DF2": [3.5, 4.0, 3.6], "optB88-vdW": [3.7, 4.1, 4.1], "HSE06-D3(BJ)": [3.8, 4.1, 4.1], "ωB97M-V": [3.3, 4.1, 4.1], "spread": [0.5, 0.1, 0.5]}}, {"equation": "[C₂H₂N₃]* + HfCl₄ → Cl* + [C₂H₂N₃]HfCl₃, where the inhibitor's group is in square brackets", "vibrations": "estimated", "over_its_transition_state_from_the_bound_molecule": {"log10_prefactor_per_second_at_250_C": 13.1, "log10_rate_constant_per_second": {"r²SCAN+rVV10": [-6.9, -3.1, -0.5], "rev-vdW-DF2": [-5.4, -1.9, 0.5], "optB88-vdW": [-4.5, -1.2, 1.1], "HSE06-D3(BJ)": [-6.2, -2.5, 0.0], "ωB97M-V": [-6.9, -3.1, -0.5], "spread": [2.4, 1.9, 1.6]}}, "log10_rate_per_site_per_second_if_it_were_the_only_reaction": {"r²SCAN+rVV10": [-6.9, -3.1, -1.6], "rev-vdW-DF2": [-5.4, -2.6, -2.4], "optB88-vdW": [-4.6, -1.2, -0.2], "HSE06-D3(BJ)": [-6.2, -2.6, -1.0], "ωB97M-V": [-6.9, -3.1, -0.8], "spread": [2.3, 1.9, 2.2]}}]}}, "run_times": ["annealing of the layer with the learned potential PET-MAD and D3(BJ), 2 runs (121 to 126 atoms): 501 to 677 s each on 16 vCPUs (AMD EPYC).", "search for the precursor's poses on the layer with the learned potential PET-MAD and D3(BJ), 2 runs (126 to 131 atoms): 791 to 1,072 s each on 16 vCPUs (AMD EPYC).", "search for the precursor's reaction in the layer with the learned potential PET-MAD and D3(BJ), 4 runs (126 to 131 atoms): 2,002 to 2,911 s each on 16 vCPUs (AMD EPYC).", "r²SCAN+rVV10 relaxation of a molecule in the DFT code, with the learned potential PET-MAD choosing the steps, 4 runs (2 to 11 atoms): 15 to 215 s each on 8 vCPUs (AMD EPYC, Intel Xeon).", "r²SCAN+rVV10 single point of a molecule in the DFT code, with a search for lower electronic states, 4 runs (2 to 11 atoms): 16 to 190 s each on 8 vCPUs (AMD EPYC, Intel Xeon).", "r²SCAN+rVV10 relaxation, with the learned potential PET-MAD choosing the steps, 18 runs (115 to 131 atoms): 44 to 189 s each on 16 vCPUs (AMD EPYC, Intel Xeon).", "anneals by molecular dynamics, and relaxations with a learned potential, and not DFT, 6 runs (126 to 131 atoms): 107 to 171 s each on one shared H100.", "r²SCAN+rVV10 single point, with a search for lower electronic states, 16 runs (115 to 131 atoms): 53 to 410 s each on 16 vCPUs (AMD EPYC, Intel Xeon).", "r²SCAN+rVV10 search for a saddle in the DFT code, with the learned potential PET-MAD choosing the steps, 4 runs (126 to 131 atoms): 157 to 232 s each on 16 vCPUs (AMD EPYC, Intel Xeon).", "search for a free molecule's chelates with the learned potential PET-MAD and D3(BJ), 4 runs (11 atoms): 31 to 88 s each on 8 vCPUs (AMD EPYC, Intel Xeon).", "rev-vdW-DF2 single point, with a search for lower electronic states, 2 runs (121 to 126 atoms): 76 to 93 s each on 16 vCPUs (AMD EPYC, Intel Xeon).", "optB88-vdW single point, with a search for lower electronic states, 2 runs (121 to 126 atoms): 36 to 39 s each on 16 vCPUs (AMD EPYC).", "HSE06-D3(BJ) single point, with a search for lower electronic states, 2 runs (121 to 126 atoms): 162 to 239 s each on 16 vCPUs (AMD EPYC, Intel Xeon).", "ωB97M-V single point, with a search for lower electronic states, 2 runs (121 to 126 atoms): 776 to 1,134 s each on 16 vCPUs (Intel Xeon).", "rev-vdW-DF2 single point of a molecule in the DFT code, with a search for lower electronic states, 4 runs (2 to 11 atoms): 15 to 125 s each on 8 vCPUs (AMD EPYC, Intel Xeon).", "optB88-vdW single point of a molecule in the DFT code, with a search for lower electronic states, 4 runs (2 to 11 atoms): 11 to 112 s each on 8 vCPUs (AMD EPYC, Intel Xeon).", "HSE06-D3(BJ) single point of a molecule in the DFT code, with a search for lower electronic states, 2 runs (2 to 5 atoms): 14 to 31 s each on 8 vCPUs (AMD EPYC).", "ωB97M-V single point of a molecule in the DFT code, with a search for lower electronic states, 2 runs (2 to 5 atoms): 35 to 54 s each on 8 vCPUs (AMD EPYC).", "HSE06-D3(BJ) single point of a molecule in the DFT code, with a search for lower electronic states, 2 runs (11 atoms): 38 to 47 s each on 16 vCPUs (AMD EPYC).", "ωB97M-V single point of a molecule in the DFT code, with a search for lower electronic states, 2 runs (11 atoms): 211 to 295 s each on 16 vCPUs (Intel Xeon).", "rev-vdW-DF2 single points on 7 structures in the DFT code, with a search for lower electronic states, 2 runs (126 to 131 atoms): 296 to 315 s each on 16 vCPUs (AMD EPYC).", "optB88-vdW single points on 7 structures in the DFT code, with a search for lower electronic states, 2 runs (126 to 131 atoms): 454 to 523 s each on 16 vCPUs (Intel Xeon).", "HSE06-D3(BJ) single points on 7 structures in the DFT code, with a search for lower electronic states, 2 runs (126 to 131 atoms): 2,841 to 5,198 s each on 16 vCPUs (Intel Xeon).", "ωB97M-V single points on 7 structures in the DFT code, with a search for lower electronic states, 2 runs (126 to 131 atoms): 4,035 to 5,584 s each on 16 vCPUs (AMD EPYC).", "r²SCAN+rVV10 force constants by finite differences in the DFT code, 4 runs (121 to 131 atoms): 479 to 885 s each on 16 vCPUs (AMD EPYC, Intel Xeon).", "r²SCAN+rVV10 force constants by finite differences in the DFT code (5 atoms): 127 s on 8 vCPUs (AMD EPYC)."]}